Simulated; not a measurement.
{"material": "amorphous Si₀.₉P₀.₁O₂.₀₅ on 4H-SiC", "family": "amorphous insulators on GaN and silicon carbide", "design": {"channel": "4H-SiC", "host": "Si", "guest": "P", "share": 0.1, "nitrogen": 0}, "what": "one cell of amorphous Si₀.₉P₀.₁O₂.₀₅", "formula": "O78P4Si34", "method": "Quenched from the melt with the learned potential PET-MAD, which also gave the vibrations, and relaxed with its cell in r²SCAN (our DFT code). The gap with vibrations is from one snapshot, so its difference from the gap at rest is noisy. A gap is at Γ. It passes over one filled level for every 20 anions, and up to as many empty ones that are spread over fewer than ten atoms. The optical permittivity is from r²SCAN in VASP.", "check_against_measurements": {"summary": "Barriers for holes were compared with 18 photoemission values from three groups, mostly of simple oxides on GaN. A change of insulator within one group's values was 0.63 eV off, against 1.03 eV for predicting no change, but among the metal oxides alone it was hardly better than predicting no change. Barriers for electrons failed the same check (1.6 eV off, no better than no change), and oxynitrides, the interface's own dipole and the other properties are unchecked.", "properties": {"barrier for holes": {"bar": "missed, with an error in a change of 0.63 eV, where 0.5 was allowed and predicting no change gives 1.03", "least_change_taken_as_resolved": "0.65 eV"}}, "failed": {"barrier for electrons": "an error in a change of 1.63 eV, against a bar of 0.50 and 1.60 for predicting no change"}}, "known_limit": "Against 12 measured cases on GaN and SiC, ten of this method's conduction edges were within about 0.8 eV, as often high as low. MgO's was about 3 eV too low, and that of an oxide of Al and Ti 1.5 eV too high. So a change in the barrier for electrons between insulators was no better than predicting none.", "caveats": ["By our own rule, a cell is partly crystallised if its cations' strongest Bragg peak is over half a perfect crystal's. Glassy ones have 0.15 to 0.4 of it, and some lie between.", "The hybrid's gaps of these glasses can miss those of real films by about 2 eV either way. Silica's is 9.9 eV against a measured 8.9 (Afanas'ev and Stesmans, 2000), and MgO's barriers on GaN are 2.3 eV for holes and 0.1 for electrons, against a measured 1.2 and 2.8 (Supardan and colleagues, 2019)."], "quench_ps": 13.8, "partly_crystallised": false, "density_g_cm3": 2.284, "optical_permittivity_zz": 2.161, "gap_ev": {"r2scan": 5.921, "hse06": 7.013, "dielectric_dependent_pbe0": 9.98, "dielectric_dependent_pbe0_with_vibrations": 9.944}, "cations": {"P": {"anions_around": 4.0, "median_bond_angstrom": 1.57}, "Si": {"anions_around": 4.0, "median_bond_angstrom": 1.618}}, "largest_force_left_ev_angstrom": 0.013, "structure_from_learned_potential": {"lattice_angstrom": [[11.873, 0.0, 0.0], [0.0, 11.873, 0.0], [0.0, 0.0, 11.873]], "sites_fractional": [["Si", 0.7167, 0.4163, 0.8954], ["O", 0.2296, 0.9169, 0.1272], ["O", 0.7354, 0.4061, 0.0292], ["O", 0.4092, 0.519, 0.7395], ["O", 0.5103, 0.6937, 0.4775], ["O", 0.0805, 0.967, 0.9654], ["Si", 0.0859, 0.4889, 0.3984], ["P", 0.9042, 0.7102, 0.1435], ["O", 0.2903, 0.3346, 0.6808], ["Si", 0.6054, 0.7894, 0.456], ["O", 0.5354, 0.6741, 0.8216], ["O", 0.0732, 0.3733, 0.474], ["Si", 0.213, 0.2432, 0.0277], ["O", 0.2878, 0.9067, 0.9188], ["O", 0.2452, 0.1319, 0.1039], ["O", 0.6168, 0.3301, 0.8635], ["O", 0.7261, 0.767, 0.8153], ["Si", 0.1265, 0.6476, 0.0799], ["O", 0.8666, 0.1194, 0.7039], ["O", 0.2317, 0.0575, 0.5294], ["Si", 0.3048, 0.4872, 0.0375], ["Si", 0.9483, 0.3955, 0.8034], ["O", 0.7148, 0.0575, 0.5576], ["O", 0.1433, 0.7559, 0.0004], ["Si", 0.5182, 0.2526, 0.9128], ["Si", 0.4126, 0.6192, 0.8304], ["O", 0.7799, 0.4477, 0.2426], ["O", 0.6532, 0.8103, 0.3278], ["O", 0.9386, 0.7388, 0.8058], ["O", 0.6736, 0.2637, 0.1946], ["O", 0.3433, 0.2268, 0.4301], ["O", 0.8553, 0.9313, 0.2993], ["O", 0.9541, 0.1477, 0.9461], ["O", 0.3819, 0.5006, 0.5285], ["Si", 0.3008, 0.2479, 0.788], ["Si", 0.337, 0.866, 0.7991], ["O", 0.3517, 0.5194, 0.1614], ["O", 0.352, 0.6284, 0.3486], ["O", 0.2953, 0.7007, 0.5502], ["Si", 0.2716, 0.5708, 0.258], ["Si", 0.6648, 0.6472, 0.7924], ["O", 0.0025, 0.2968, 0.7249], ["Si", 0.2028, 0.0331, 0.1925], ["O", 0.9815, 0.3707, 0.9324], ["O", 0.0934, 0.7044, 0.6662], ["O", 0.7172, 0.7559, 0.5249], ["Si", 0.5595, 0.9975, 0.8444], ["P", 0.4728, 0.2351, 0.4018], ["O", 0.9334, 0.2659, 0.3479], ["O", 0.9084, 0.9962, 0.0985], ["P", 0.6486, 0.0126, 0.0605], ["Si", 0.8433, 0.8358, 0.8026], ["Si", 0.9712, 0.2645, 0.0179], ["Si", 0.3899, 0.6294, 0.478], ["O", 0.9869, 0.5215, 0.7656], ["Si", 0.9778, 0.648, 0.7132], ["O", 0.8941, 0.6428, 0.6056], ["O", 0.4076, 0.2992, 0.8519], ["Si", 0.9882, 0.1718, 0.6728], ["Si", 0.7675, 0.6341, 0.5584], ["Si", 0.9507, 0.0128, 0.9712], ["O", 0.3839, 0.5539, 0.9478], ["Si", 0.2469, 0.1293, 0.416], ["O", 0.9879, 0.806, 0.1887], ["O", 0.2943, 0.3517, 0.0422], ["O", 0.7252, 0.0971, 0.0125], ["O", 0.8815, 0.2806, 0.1173], ["O", 0.1904, 0.6644, 0.1995], ["O", 0.5159, 0.1253, 0.4644], ["O", 0.8352, 0.9031, 0.6819], ["O", 0.3099, 0.1268, 0.7269], ["O", 0.7739, 0.5599, 0.4415], ["O", 0.6681, 0.0144, 0.7657], ["O", 0.5171, 0.1219, 0.8766], ["O", 0.5086, 0.2667, 0.0486], ["O", 0.5898, 0.939, 0.9678], ["Si", 0.8385, 0.5403, 0.3214], ["O", 0.993, 0.1882, 0.5363], ["O", 0.6886, 0.5966, 0.6651], ["Si", 0.1787, 0.638, 0.586], ["O", 0.5538, 0.0719, 0.1324], ["O", 0.8263, 0.7471, 0.0563], ["O", 0.2057, 0.5253, 0.6567], ["O", 0.9688, 0.509, 0.337], ["O", 0.2738, 0.0507, 0.3083], ["O", 0.4728, 0.2121, 0.2708], ["O", 0.813, 0.3828, 0.804], ["O", 0.6979, 0.5491, 0.8789], ["O", 0.993, 0.6202, 0.1032], ["O", 0.1903, 0.4738, 0.312], ["O", 0.092, 0.0855, 0.7009], ["O", 0.1781, 0.5373, 0.0195], ["O", 0.5584, 0.9109, 0.4989], ["O", 0.091, 0.2667, 0.0802], ["Si", 0.9587, 0.9407, 0.2096], ["Si", 0.5558, 0.2075, 0.1612], ["O", 0.667, 0.0285, 0.3434], ["O", 0.6935, 0.9234, 0.1451], ["O", 0.2084, 0.2275, 0.8897], ["O", 0.8735, 0.9359, 0.8899], ["Si", 0.7693, 0.3496, 0.1483], ["O", 0.8447, 0.6609, 0.251], ["Si", 0.2195, 0.0453, 0.6653], ["Si", 0.7716, 0.0243, 0.6772], ["Si", 0.6154, 0.032, 0.4692], ["P", 0.0242, 0.2568, 0.4295], ["O", 0.5301, 0.3372, 0.4363], ["O", 0.1127, 0.5982, 0.4736], ["O", 0.2545, 0.9182, 0.7016], ["O", 0.1324, 0.1966, 0.3833], ["Si", 0.7198, 0.9204, 0.2796], ["O", 0.4634, 0.9194, 0.7874], ["O", 0.3331, 0.7282, 0.8009], ["Si", 0.1837, 0.8859, 0.0021], ["Si", 0.3257, 0.4629, 0.6495], ["O", 0.0716, 0.013, 0.2376]]}, "structure_after_r2scan": {"lattice_angstrom": [[12.265, -0.597, 0.267], [-0.597, 11.665, 0.187], [0.267, 0.187, 11.864]], "sites_fractional": [["Si", 0.7187, 0.4213, 0.9031], ["O", 0.2111, 0.9302, 0.1298], ["O", 0.7489, 0.4182, 0.0341], ["O", 0.3916, 0.5338, 0.7336], ["O", 0.5094, 0.6821, 0.4832], ["O", 0.0879, 0.9762, 0.9556], ["Si", 0.0832, 0.4927, 0.3986], ["P", 0.9128, 0.6981, 0.1496], ["O", 0.2741, 0.3385, 0.6995], ["Si", 0.61, 0.779, 0.4536], ["O", 0.5382, 0.6808, 0.8036], ["O", 0.0769, 0.375, 0.478], ["Si", 0.2061, 0.2544, 0.0403], ["O", 0.2923, 0.9171, 0.9268], ["O", 0.2309, 0.1509, 0.127], ["O", 0.6187, 0.3278, 0.8799], ["O", 0.7324, 0.7659, 0.8215], ["Si", 0.1309, 0.6535, 0.0857], ["O", 0.8647, 0.1251, 0.7062], ["O", 0.2127, 0.0483, 0.544], ["Si", 0.3051, 0.5043, 0.0407], ["Si", 0.9462, 0.4025, 0.8008], ["O", 0.7327, 0.0625, 0.5431], ["O", 0.1342, 0.7638, 0.0012], ["Si", 0.5113, 0.2462, 0.9164], ["Si", 0.4118, 0.6323, 0.8234], ["O", 0.7891, 0.4219, 0.2536], ["O", 0.6406, 0.8013, 0.3193], ["O", 0.939, 0.7523, 0.7856], ["O", 0.6674, 0.2513, 0.1788], ["O", 0.3646, 0.1953, 0.4461], ["O", 0.8421, 0.9201, 0.289], ["O", 0.9648, 0.1521, 0.9422], ["O", 0.3592, 0.4971, 0.5257], ["Si", 0.2976, 0.2476, 0.7997], ["Si", 0.3296, 0.8745, 0.8037], ["O", 0.3503, 0.5427, 0.1608], ["O", 0.349, 0.643, 0.349], ["O", 0.3004, 0.705, 0.5513], ["Si", 0.2708, 0.5896, 0.2561], ["Si", 0.6625, 0.6473, 0.7914], ["O", 0.9983, 0.3065, 0.7226], ["Si", 0.1878, 0.0375, 0.206], ["O", 0.9856, 0.3799, 0.9267], ["O", 0.0959, 0.7158, 0.6516], ["O", 0.7215, 0.744, 0.5056], ["Si", 0.5571, 0.998, 0.8359], ["P", 0.4867, 0.217, 0.3999], ["O", 0.9696, 0.2443, 0.3429], ["O", 0.9171, 0.9873, 0.0913], ["P", 0.6475, 0.0044, 0.0471], ["Si", 0.8476, 0.8416, 0.794], ["Si", 0.9733, 0.2698, 0.0147], ["Si", 0.3835, 0.6308, 0.4773], ["O", 0.9815, 0.5331, 0.7532], ["Si", 0.9752, 0.6604, 0.6973], ["O", 0.8944, 0.6534, 0.5924], ["O", 0.412, 0.293, 0.8509], ["Si", 0.9904, 0.1755, 0.6797], ["Si", 0.7697, 0.6292, 0.5538], ["Si", 0.9627, 0.0139, 0.9636], ["O", 0.3886, 0.567, 0.9453], ["Si", 0.2485, 0.1198, 0.4288], ["O", 0.9869, 0.8041, 0.1965], ["O", 0.2934, 0.3662, 0.0462], ["O", 0.7282, 0.0947, 0.9976], ["O", 0.8766, 0.2753, 0.1095], ["O", 0.1999, 0.6838, 0.1968], ["O", 0.5407, 0.1195, 0.4664], ["O", 0.8296, 0.909, 0.674], ["O", 0.2985, 0.1286, 0.7348], ["O", 0.7727, 0.5392, 0.4502], ["O", 0.6631, 0.016, 0.7514], ["O", 0.5189, 0.1182, 0.8746], ["O", 0.4911, 0.246, 0.0533], ["O", 0.5863, 0.9308, 0.9554], ["Si", 0.8398, 0.522, 0.3312], ["O", 0.0075, 0.1785, 0.5421], ["O", 0.6933, 0.5955, 0.668], ["Si", 0.1784, 0.6422, 0.5843], ["O", 0.5543, 0.0525, 0.1221], ["O", 0.847, 0.7281, 0.0561], ["O", 0.1923, 0.528, 0.6609], ["O", 0.9651, 0.5042, 0.3526], ["O", 0.2553, 0.04, 0.3208], ["O", 0.4766, 0.1777, 0.2741], ["O", 0.8138, 0.3904, 0.8132], ["O", 0.6829, 0.5482, 0.8818], ["O", 0.0018, 0.6128, 0.1221], ["O", 0.1802, 0.4857, 0.3032], ["O", 0.0837, 0.0906, 0.7178], ["O", 0.184, 0.5485, 0.0256], ["O", 0.5785, 0.901, 0.5021], ["O", 0.0852, 0.2798, 0.0807], ["Si", 0.9523, 0.9362, 0.2087], ["Si", 0.5503, 0.1872, 0.156], ["O", 0.6727, 0.0257, 0.3298], ["O", 0.6902, 0.9155, 0.1312], ["O", 0.2094, 0.2249, 0.9063], ["O", 0.8857, 0.94, 0.8803], ["Si", 0.7725, 0.3422, 0.1449], ["O", 0.8449, 0.6438, 0.2562], ["Si", 0.2035, 0.0442, 0.681], ["Si", 0.7716, 0.0282, 0.6679], ["Si", 0.6331, 0.0292, 0.4618], ["P", 0.0459, 0.2506, 0.4332], ["O", 0.5386, 0.3325, 0.4134], ["O", 0.119, 0.6027, 0.4708], ["O", 0.2373, 0.9173, 0.72], ["O", 0.1614, 0.2113, 0.4003], ["Si", 0.7128, 0.915, 0.2658], ["O", 0.4555, 0.9288, 0.777], ["O", 0.3332, 0.7354, 0.8059], ["Si", 0.1796, 0.8985, 0.0028], ["Si", 0.3056, 0.4691, 0.654], ["O", 0.0581, 0.0161, 0.2482]]}, "run_times": ["r²SCAN and HSE06 on the channel's crystal in our DFT code (8 atoms): 8 s on 16 vCPUs (Intel Xeon).", "melt, quench and vibrations of the glass with PET-MAD, 6 runs (116 atoms): 1,612 to 3,331 s each on 4 vCPUs (AMD EPYC, Intel Xeon).", "r²SCAN relaxation of the glass in our DFT code, 6 runs (116 atoms): 200 to 483 s each on 16 vCPUs (AMD EPYC).", "levels of the glass in our DFT code, once with HSE06 and twice with dielectric-dependent PBE0, 6 runs (116 atoms): 255 to 432 s each on 16 vCPUs (AMD EPYC, Intel Xeon).", "melt and quench of the insulator on the channel with PET-MAD, 10 runs (287 atoms): 837 to 2,538 s each on 16 vCPUs (AMD EPYC, Intel Xeon).", "r²SCAN relaxation of the stack in our DFT code, 10 runs (383 atoms): 173 to 317 s each on 16 vCPUs (AMD EPYC)."]}